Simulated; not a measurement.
{"formula": "Ca3Ga2N4", "space_group": "C2/c", "property": "point defect", "of": {"defect": "Ga vacancy"}, "method": {"name": "HSE06 supercell at one k-point, with the atoms held where r²SCAN left them after a search in PBEsol, and corrected for its size", "program": "VASP 6.6.1, with our DFT code for the band gap and the permittivities, and pydefect 0.10.1 for the correction", "known_error": "This sort of defect wasn't checked systematically, but donors' levels deeper than 0.1 eV were 0.3 eV from measured ones on average, and anion vacancies' 0.5 eV; it binds localised holes less deeply than our study in r²SCAN, by up to 2 eV in the widest gaps."}, "notes": ["Charges from +3 to −3 were calculated, in a supercell of 72 atoms whose images lie 10.0 Å apart. There, at one mean-value k-point, away from Γ, VASP relaxed 50 defect structures with PBEsol, and then, with r²SCAN, the best at each charge that the defect held. A relaxation stops, often at its first step in the second functional, once it is predicted to gain under 4 meV more in the first or 8 meV in the second, and that gain is counted. One that runs out of steps may have up to 50 meV left. The size correction (after Kumagai and Oba) uses a static permittivity of 16 to 23 by axis.", "At a charge of −1 or above, the vacancy's holes can bond the anions around it in many ways. So further starting structures brought those anions together, or moved one towards the empty site. The most promising new structures, if any, were also relaxed in r²SCAN, and count where it finds them clearly lower. A still lower one isn't ruled out.", "Only the nearest neighbours are listed, so longer bonds may be left out.", "The remaining notes are on the crystal's structure and ground state.", "The gap in r²SCAN is typically 20 to 30% too narrow, by our tests."], "caution": "Some of these results are doubtful; see the notes after them.", "values": {"host_band_gap_eV": 3.18, "stable_charges": [3, 2, -2, -3], "further_charges_may_be_stable": true, "transition_levels": [{"charges": "+3/+2", "above_valence_band_eV": 0.84, "below_conduction_band_eV": 2.34}, {"charges": "+2/-2", "above_valence_band_eV": 0.97, "below_conduction_band_eV": 2.21}, {"charges": "-2/-3", "above_valence_band_eV": 0.98, "below_conduction_band_eV": 2.2}]}, "structure": {"cell": {"a": 10.628, "b": 8.321, "c": 5.553, "beta": 91.19}, "sites": [["Ca", "4e", 0, 0.1016, 0.25], ["Ca", "8f", 0.1163, 0.3647, 0.5449], ["Ga", "8f", 0.203, 0.1192, 0.9054], ["N", "8f", 0.1178, 0.325, 0.0185], ["N", "8f", 0.158, 0.0812, 0.568]], "relaxed_in": "r²SCAN", "starting_structure": "a measured one from the Crystallography Open Database"}, "ground_state": {"method": "r²SCAN", "program": "our DFT code", "energy_above_hull_meV_per_atom": 0, "magnetic_order": "none"}, "notes_on_the_results": {"notes": ["VASP then ran HSE06 on eight of the defect's structures and on the perfect cell, with the atoms held. Those are the states that were stable in r²SCAN or might become so, and the hybrid hasn't tested any other charge. The valence-band top is the perfect cell's highest level, moved by r²SCAN's step from its k-point to the true top, and the gap of 3.2 eV is HSE06's by our DFT code.", "As the Fermi level rises through the gap, the defect's charge goes from +3 to +2, then −2, then −3. (+3/+2) lies 0.84 eV above the valence-band top and 2.34 eV below the conduction-band bottom. (+2/−2) lies 0.97 eV above the valence-band top and 2.21 eV below the conduction-band bottom. It takes more than one electron at once (negative U), and there the charge +1 lies 0.21 eV higher, 0 lies 0.34 eV higher and −1 lies 0.97 eV higher. (−2/−3) lies 0.98 eV above the valence-band top and 2.20 eV below the conduction-band bottom.", "Counting from the valence-band top, the study from r²SCAN's energies, in the same gap, has (0/−1) not settled; (−1/−2) not settled; (−2/−3) at 1.08 eV. That study's energy at a charge of −2 isn't plain r²SCAN's, whose self-interaction tends to spread a carrier. The trapped hole's energy is taken from its orbital, as calculated in the same structure without that carrier. Not all of that study's levels are settled.", "At a charge of −3, one Ca atom nearby moves 1.0 Å towards the site, and then has 4 N at 2.24 to 2.68 Å, while one other Ca atom moves 0.5 Å towards the site. At a charge of −2, with one unpaired electron and 61% of the atoms' spin on one N, its 4 nearest N (at first 1.95 to 2.04 Å away) move about 0.2 Å outwards. At a charge of +2, with one unpaired electron and 54% of the atoms' spin on one Ga and two N, one N atom nearby moves 2.2 Å, into the empty site, and then has 2 N at 1.33 Å. At a charge of +3, one N atom nearby moves 2.1 Å, into the empty site, and then has 2 N at 1.32 Å.", "At a charge of 0, HSE06 leaves a force of 1.0 eV/Å, net of any in the perfect cell, on an atom of a localised state that misses being stable by 0.34 eV, so that state might gain up to some tenths of an eV by relaxing. With self-interaction taken out, the study in r²SCAN traps a hole 1.08 eV from the valence-band top, at a charge of −2. Methods can differ by half an eV or more on such a carrier, even on one structure.", "The study in r²SCAN has these doubts, which the hybrid hasn't tested. With the Fermi level at the valence-band top, N on Ga's site and a distant vacancy of N together cost 3.9 eV less, so there this vacancy may turn into such a pair.", "HSE06 often makes so wide a gap too narrow, by a few tenths of an eV or, in the widest, by over 2 eV, so levels may lie further from one edge or both than is given, and one just inside the true gap may be missed."]}, "run_times": {"this_property": ["Our DFT code, r²SCAN single point (18 atoms, 36 k-points): 9 s on 4 vCPUs (AMD EPYC).", "Our DFT code, HSE06 single point (18 atoms, 36 k-points): 60 s on 16 vCPUs (AMD EPYC).", "Our DFT code, r²SCAN single point with band energies (18 atoms, 90 k-points, bands at 4 k-points): 18 s on 4 vCPUs (AMD EPYC).", "Our DFT code, r²SCAN DFPT Γ-point phonons, permittivity and Born charges with their ground state (18 atoms, 72 k-points, further k-points of its own for the field's response): 47 s on 16 vCPUs (AMD EPYC).", "pydefect, finite-size charge corrections, 70 runs: 2 to 4 s each on 4 vCPUs, summing to 2.7 min.", "Its runs, timed or not, include those on the perfect crystal, and the semilocal search for the defect's structures."]}}